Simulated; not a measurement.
{"title": "F₂ breaking the Si–Si back bond of (*Si)₂(*SiF)SiF, on Si(100)-(2×1), with one F on each dimer atom (strained by +2%)", "sort": "cleavage of a back bond", "process": "chemical etching, by neutral molecules or atoms in a vacuum, with no ions, light or solvent", "equation": "(*Si)₂(*SiF)SiF + F₂(g) → (*Si)(*SiF)SiF₂ + *SiF", "notation": "A star marks an atom that is bound to the rest of the solid, a dot a dangling bond, and (g) one molecule or atom in the gas.", "surface": "Si(100)-(2×1), with one F on each dimer atom. The slab was stretched by 2% along both directions of its plane, and its held atoms kept their heights.", "molecules": ["F₂, fluorine"], "series": [{"series": "A molecule breaks one of a surface atom's bonds (the proton's relay: none; the surface: Si(100)-(2×1), with one F on each dimer atom; the site: 1; the bond: to *Si (a back bond); the atom's end groups: F; the atom's bonds to the solid: 3; the strain, in %: 2)", "what_changes": "the etchant", "here": "F₂"}, {"series": "A molecule breaks one of a surface atom's bonds (the etchant: F₂; the proton's relay: none; the surface: Si(100)-(2×1), with one F on each dimer atom; the site: 1; the atom's end groups: F; the atom's bonds to the solid: 3; the strain, in %: 2; the kind of bond: one to the solid)", "what_changes": "the bond", "here": "to *Si (a back bond)"}, {"series": "A molecule breaks one of a surface atom's bonds (the etchant: F₂; the proton's relay: none; the surface: Si(100)-(2×1), with one F on each dimer atom; the site: 1; the bond: to *Si (a back bond); the atom's end groups: F; the atom's bonds to the solid: 3)", "what_changes": "the strain, in %", "here": "2"}, {"series": "A molecule breaks one of a surface atom's bonds (the etchant: X₂; the proton's relay: none; the surface: Si(100)-(2×1), with one X on each dimer atom; the site: 1; the bond: to *Si (a back bond); the atom's end groups: X; the atom's bonds to the solid: 3; the strain, in %: 2)", "what_changes": "the halogen X", "here": "F"}], "method": {"slab": "The slab was cut from the bulk crystal, with 7 atomic layers and an H-capped back. The lowest 2 layers and their H are held. For this record DFT relaxed all but the 32 held atoms of the slab's 80 (Si₅₆H₁₆F₈), in a periodic cell of 11.09 by 11.09 Å at 90° (1.23 nm²) that is 22.5 Å high. The cell's sides and the held atoms' places were set beforehand, with our DFT code, another plane-wave PAW code.", "dft": "Plane-wave PAW DFT in VASP 6.6.1, with a cutoff of 500 eV, a 2×2 mesh of k-points shifted from Γ by 0.5 and 0.5 of a step, Gaussian smearing of 0.01 eV and a dipole correction. Each gas is one molecule in a box, at the same cutoff. The PAW datasets are VASP's F_GW_new, H_GW and Si, whose projectors are applied in real space on slabs. Structures were converged on r²SCAN+rVV10's own forces, to 0.03 eV/Å unless a doubt says otherwise, by our optimiser, in which a learned potential only chooses the next point. Each energy is then a single point from a fresh start, with its total moment held at a whole number. Where a closed shell on a slab had orbitals that polarise easily, or a narrow gap, a start with opposed moments was tried too, and a triplet if that won, if the gap was narrow or, in r²SCAN+rVV10, if one atom had filled and empty levels close together. A molecule with a small gap was tried at other total moments. Other methods began from r²SCAN+rVV10's moments, and on a slab kept an open shell's total. The lowest state is given, and that search can miss a lower one. The values in HSE06-D3(BJ), rev-vdW-DF2 and RPBE are such single points on r²SCAN+rVV10's structures, and not those methods' own minima or saddles. RPBE has no dispersion term, so can put a state that dispersion binds, as it does a large adsorbed molecule, far too high. Short launches in RPBE start each run, seed its spins, and print the charges of r²SCAN+rVV10's orbitals, which they then hold still. Their energies and forces, of which VASP can warn, aren't used. HSE06's exact exchange is on VASP's coarser grid (PRECFOCK = Fast), which by an estimate puts about 1% of such cases off by 0.02 to 0.05 eV, or over 10% of a small value.", "search": "Paths were searched with the potential PET-MAD (PET-MAD-S 1.6, learned from r²SCAN without spin), with D3(BJ) added. From 2 choices of reacting atoms it relaxed 80 poses with the bonds half made, tried to climb from 16 of them to saddles, and drove the bonds from 26 other starts, and found 0 paths. A path, or another reaction altogether, may exist. Beside those counts, a second search from 40 new starts, with another learned potential, offered DFT no further path. Paths that begin after some other reaction were refused. That was so for 17 of the first search's tries, so another reaction may come first. Products with no other broken bond were also sought from every side of the bond. A further try sought open lines along which to lead the etchant to the bond, but none looked promising in PET-MAD, so DFT followed none.", "zero_point_terms": "They are harmonic, from the vibrations of 10 atoms at and around the reacting bonds, with all the others held. DFT's are from central differences of 0.03 Å, which soften the turning of an X–H, so that a free H₂'s or HF's reads up to about 200i cm⁻¹. "}, "known_errors": ["Where 17 saddles from the same search were set against experiments, mostly for small molecules on silicon and metals, r²SCAN+rVV10's energy from the gas was off by 0.38 eV on average (70% of their mean size), and too low in 16. Against seven measured activation energies of eliminations from silanes, halodisilanes and germanes in the gas, r²SCAN+rVV10 with zero-point terms was off by 0.18 eV on average (8%), and missed our mark on the changes between like reactions (0.28 eV off, or about 100% of their mean size). On those molecules ωB97M-V (7%) and CCSD(T) (5%) met our marks. The highest step of one atom's removal didn't predict the measured activation energies of eight whole etches of Si and SiO₂, and missed our mark. Three of those, all by halogens or their atoms, had a stage for which no path to a stable product was found, and the other five were off by 0.8 eV on average (about 80%). These checks, and any counts of repeated searches, are from calculations in our DFT code, another code. The quickest 26 of 28 steps that were searched afresh in both codes had the same sort of outcome, though in one a search found only a part of the path. Their r²SCAN+rVV10 barriers and other energies differed by a mean 0.018 eV (under 2%), and by at most 0.05 eV but for two reaction energies (0.13 and 0.28 eV), whose searches probably found different products. The other 2 weren't compared.", "In a random 44 steps with a whole barrier, a harder search from another seed moved that by a mean 0.04 eV (3%), and lowered no highest saddle by over 0.05 eV, but in two it found only a barrier 0.3 or 0.5 eV (5 or 48%) higher. Of eight with a partial or stray path, it lowered one by 1.05 eV (75% of those barriers' mean). Of 11 with no barrier, it gave a saddle in one. ", "Energies are electronic ones, extrapolated to no smearing, with no zero-point, thermal or entropy terms and no spin–orbit coupling. They hold for this slab and coverage, and the slab's size wasn't varied for this case."], "doubts": ["In this step both of the molecule's halves form new bonds. A step in which one atom is taken and the rest escapes as a radical wasn't searched, and may be easier."], "reacting_bonds": {"mechanism_searched": "The reacting Si atom gains F, and the Si atom from which it parts gains F.", "where_the_product's_search_began": "directly", "bonds_to_form": ["Si49–F81", "Si41–F82"], "bonds_to_break": ["F81–F82", "Si49–Si41"]}, "outcome": "No path for this step was found, so the barrier is unknown. The search ended thus: “The search with the potential found no path.” The product is the lowest that a separate search with the potential found, relaxed by DFT.", "values": [{"quantity": "barrier", "definition": "No path was found.", "eV": null}, {"quantity": "reaction energy", "definition": "The energy of the surface after the step less that of the reactants apart. It's negative where the step releases energy.", "eV": {"r²SCAN+rVV10": -7.36, "HSE06-D3(BJ)": -7.04, "rev-vdW-DF2": -6.9, "RPBE": -6.25}, "agreement": "The slab's 3 methods with dispersion agree on the sign, and span 0.46 eV, or 6% of r²SCAN+rVV10's value. RPBE, without dispersion, has the same sign as r²SCAN+rVV10.", "zero_point_term_to_add_eV": {"r²SCAN+rVV10": 0.08}}], "states": {"about": "All of these are r²SCAN+rVV10's, unless a key names another method. An atom's number is its place in the cell, and a bonded neighbour is any atom within about 1.3 times the sum of the covalent radii, which at a saddle can be a mere contact. Energies count from the surface before the step, with any arriving gas far away. A slab's gap and edges are those of the whole thin slab at its k-points, surface states and underside included, so they aren't the material's own. Those points omit Γ, so they can overstate even the slab's gap, and serve only to compare states. Where a molecule has no bound empty level, its LUMO is a state of its box. The dipole is the whole cell's, and is positive where its positive end is on top. Bader's charges are left out where their basins were doubtful, and on a slab with covalent bonds between like atoms, where their signs can mislead. Hirshfeld's are on another scale, and are usually several times smaller. ", "in_order": [{"state": "the surface before the step", "is": "a minimum", "lengths_Å": {"Si49–Si41": 2.37}, "bonded_neighbours_Å": {"Si41": "Si37 2.37, Si49 2.37, Si50 2.37, Si34 2.40", "Si49": "F73 1.60, Si41 2.37, Si48 2.37, Si52 2.43"}, "hirshfeld_charges_e": {"Si41": -0.01, "Si49": 0.19}, "gap_eV": {"r²SCAN+rVV10": 1.39, "HSE06-D3(BJ)": 1.85}, "band_edges_from_the_vacuum_eV": {"r²SCAN+rVV10": {"highest_filled": -6.9, "lowest_empty": -5.51}, "HSE06-D3(BJ)": {"highest_filled": -7.24, "lowest_empty": -5.39}}, "dipole_e_Å": -1.02}, {"state": "the arriving gas", "is": "a molecule of F₂", "lengths_Å": {"F81–F82": 1.4}, "bonded_neighbours_Å": {"F81": "F82 1.40", "F82": "F81 1.40"}, "hirshfeld_charges_e": {"F81": 0.0, "F82": 0.0}, "homo_lumo_gap_eV": {"r²SCAN+rVV10": 4.66, "HSE06-D3(BJ)": 7.13}}, {"state": "the surface after the step", "is": "a minimum", "energy_eV": -7.36, "lengths_Å": {"Si49–F81": 1.58, "Si41–F82": 1.63, "F81–F82": 2.46, "Si49–Si41": 3.86}, "bonded_neighbours_Å": {"Si41": "F82 1.63, Si34 2.35, Si37 2.36, Si50 2.36", "Si49": "F81 1.58, F73 1.62, Si52 2.41, Si48 2.42", "F81": "Si49 1.58", "F82": "Si41 1.63"}, "hirshfeld_charges_e": {"Si41": 0.16, "Si49": 0.34, "F81": -0.18, "F82": -0.15}, "gap_eV": {"r²SCAN+rVV10": 1.6, "HSE06-D3(BJ)": 2.05}, "band_edges_from_the_vacuum_eV": {"r²SCAN+rVV10": {"highest_filled": -7.01, "lowest_empty": -5.41}, "HSE06-D3(BJ)": {"highest_filled": -7.39, "lowest_empty": -5.34}}, "dipole_e_Å": -1.1}]}, "structures": {"about": "Positions in Å of the reacting groups and the atoms that hold them, with the vacuum along +z. The minima and saddles are r²SCAN+rVV10's. The slab is periodic in its plane, so two bonded atoms may be printed a cell apart.", "the surface before the step": "Si34 2.77 8.32 12.40; Si37 5.54 5.54 12.18; Si41 4.22 6.87 13.64; Si48 1.45 4.09 13.64; Si49 3.30 5.02 14.81; Si50 6.07 7.79 14.81; Si52 5.02 3.30 14.81; F73 2.93 5.38 16.33", "the surface after the step": "Si34 2.77 8.40 12.30; Si37 5.52 5.54 12.17; Si41 4.31 7.08 13.49; Si48 1.43 3.97 13.81; Si49 3.05 4.10 15.59; Si50 6.11 7.86 14.80; Si52 5.14 3.12 14.91; F73 2.65 2.81 16.49; F81 3.02 5.24 16.69; F82 3.30 6.26 14.47"}, "run_times": ["r²SCAN+rVV10 relaxation in VASP, with the learned potential PET-MAD choosing the steps (80 atoms): 640 s on 16 vCPUs (AMD EPYC).", "r²SCAN+rVV10 single point in VASP, after a rough start in RPBE, 7 runs (80 to 82 atoms): 245 to 368 s each on 32 vCPUs (AMD EPYC, Intel Xeon).", "search for the step's paths with the learned potential PET-MAD and D3(BJ), 2 runs (82 atoms): 850 to 4,786 s each on 16 vCPUs (AMD EPYC).", "starts for a second search with the learned potential PET-MAD and D3(BJ), 2 runs (82 atoms): 168 to 255 s each on 8 vCPUs (AMD EPYC, Intel Xeon).", "searches for saddles and their ends with a learned potential, and not DFT, 2 runs (82 atoms): 136 to 153 s each on one shared H100.", "search for the lowest product with the learned potential PET-MAD and D3(BJ) (82 atoms): 261 s on 16 vCPUs (AMD EPYC).", "r²SCAN+rVV10 relaxation in VASP, with the learned potential PET-MAD choosing the steps, 4 runs (80 to 82 atoms): 340 to 550 s each on 32 vCPUs (AMD EPYC).", "r²SCAN+rVV10 relaxation of a molecule in VASP, with the learned potential PET-MAD choosing the steps (2 atoms): 123 s on 8 vCPUs (AMD EPYC).", "r²SCAN+rVV10 single point of a molecule in VASP, after a rough start in RPBE (2 atoms): 95 s on 8 vCPUs (AMD EPYC).", "rev-vdW-DF2 single point of a molecule in VASP, after a rough start in RPBE (2 atoms): 82 s on 8 vCPUs (AMD EPYC).", "RPBE single point of a molecule in VASP, after a rough start in RPBE (2 atoms): 48 s on 8 vCPUs (AMD EPYC).", "HSE06-D3(BJ) single point of a molecule in VASP, after a rough start in RPBE (2 atoms): 30 s on 8 vCPUs (AMD EPYC).", "rev-vdW-DF2 single point in VASP, after a rough start in RPBE, 4 runs (80 to 82 atoms): 162 to 285 s each on 16 vCPUs (AMD EPYC).", "RPBE single point in VASP, after a rough start in RPBE, 4 runs (80 to 82 atoms): 124 to 245 s each on 16 vCPUs (AMD EPYC, Intel Xeon).", "HSE06-D3(BJ) single point in VASP, after a rough start in RPBE, 4 runs (80 to 82 atoms): 609 to 1,019 s each on 32 vCPUs (AMD EPYC, Intel Xeon).", "r²SCAN+rVV10 force constants by finite differences in VASP, 4 runs (80 to 82 atoms): 4,546 to 11,193 s each on 32 vCPUs (AMD EPYC, Intel Xeon).", "r²SCAN+rVV10 force constants by finite differences in VASP (2 atoms): 323 s on 8 vCPUs (AMD EPYC).", "r²SCAN+rVV10 search for saddles and their ends in VASP, with the learned potential PET-MAD choosing the steps (82 atoms): 3,049 s on 32 vCPUs (AMD EPYC).", "search for open lines to the bond with the learned potential PET-MAD and D3(BJ) (82 atoms): 334 s on 16 vCPUs (Intel Xeon).", "search for an intact product with the learned potential PET-MAD and D3(BJ) (82 atoms): 220 s on 16 vCPUs (AMD EPYC)."]}